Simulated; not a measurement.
{"formula": "NiTa2O6", "space_group": "P4_2/mnm", "property": "sound speeds, the Debye temperature, and rough estimates of the thermal conductivity", "method": {"name": "Christoffel's equation for sound, starting from the crystal as relaxed in PBE+D3", "program": "dft", "run_in": "PBE+D3", "by_quantity": ["Debye temperature, longitudinal speed of sound, transverse speed of sound: PBE+D3, from the elastic constants"], "in_general": "The elastic constants, from strained cells in the ground state's own method, give the speeds and the Debye temperature. Cahill's model gives the conductivity of a glass, and Slack's formula a rough one for the crystal, with no scattering calculated and the anharmonicity guessed from Poisson's ratio. In our test on 51 measured crystals, with r²SCAN's elastic constants, Slack's was typically off by a factor of 2.6, either way. The ground state's own program gives the stresses. Our own scripts fit the elastic constants to them, and apply the published formulas."}, "structure": {"cell": {"a": 4.753, "c": 9.079}, "sites": [["Ni", "2a", 0, 0, 0], ["Ta", "4e", 0, 0, 0.3309], ["O", "4f", 0.3086, 0.3086, 0], ["O", "8j", 0.297, 0.297, 0.3268]], "relaxed_in": "PBE+D3", "starting_structure": "a measured one from the Crystallography Open Database"}, "values": {"longitudinal_sound_speed_of_a_polycrystal_in_km/s": 6.09, "shear_sound_speed_of_a_polycrystal_in_km/s": 3.2, "Debye_mean_of_the_sound_speeds_in_km/s": 3.5, "highest_sound_speed_in_any_direction_in_km/s": 6.79, "lowest_sound_speed_in_any_direction_in_km/s": 2.17, "acoustic_impedance_of_a_polycrystal_in_MRayl": 51.0, "Debye_temperature_from_the_elastic_constants_in_K": 463, "least_lattice_thermal_conductivity_at_300_K_by_Cahill's_model_in_W/(m_K)": 1.16, "lattice_thermal_conductivity_at_300_K_by_Slack's_formula_in_W/(m_K)": 5.7}, "notes_on_the_results": {"notes": ["Sound, from the elastic constants by the DFT code's PBE+D3: in a polycrystal 6.09 km/s lengthwise and 3.20 in shear, from a bulk modulus of 197 GPa, a shear modulus of 85.6 GPa and a density of 8.37 g/cm³. Its acoustic impedance is 51.0 MRayl.", "The three waves' speeds in km/s are 5.41, 4.64 and 3.16 along a; 6.63, 3.16 and 3.16 along c. Over all directions they range from 2.17 to 6.79.", "Debye temperature: 463 K, from a mean speed of 3.50 km/s, which is over the single crystal's directions and weights the slowest waves most.", "Cahill's model gives 1.16 W/(m K) at 300 K for the conductivity that its lattice would have as a glass, which is roughly the least that it could have.", "Slack's formula gives 5.7 W/(m K) at 300 K, for 18 atoms in the primitive cell and a Grüneisen parameter of 1.84, which is only guessed from Poisson's ratio, 0.31. No scattering of phonons was calculated."]}, "run_times": {"this_calculation": ["PBE+D3 relaxation in a fixed cell for the elastic constants, 7 runs (36 atoms, 54 k-points, spin-polarised): from 80 s (6 steps) to 5.9 min (11 steps) on 16 vCPUs, summing to 19 min."]}}